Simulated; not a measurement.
{"formula": "Sr2Cu2TeSeF2", "space_group": "P4mm", "property": "piezoelectric response", "method": {"name": "r²SCAN, from the Berry phases and stresses of strained cells, the Born charges and the vibrations at Γ, at 0 K", "program": "dft", "known_error": "In our tests of r²SCAN on three crystals like wurtzite, d₃₃ was 2 to 20% from the measured one, and a soft crystal's coefficients, or those whose electrons' and atoms' parts largely cancel, can be much further off."}, "notes": ["The coefficients are the independent ones of one domain, in Voigt's notation, with x along a and y in the plane of a and b. e is for a held strain, and d for a free crystal. Both change sign in the inverted crystal.", "The values leave out spin–orbit coupling.", "The remaining notes are on the crystal's structure and ground state.", "r²SCAN puts Cu's and Ag's filled d levels too high, so such a compound's gap is typically 0.6 to 1.1 eV too narrow, and can close.", "With spin–orbit coupling a gap in r²SCAN is usually too narrow, so it needn't be nearer the real one than the gap without."], "caution": "Some of these results are doubtful; see the notes after them.", "structure": {"cell": {"a": 4.143, "c": 9.048}, "sites": [["Sr", "1a", 0, 0, 0], ["Sr", "1b", 0.5, 0.5, 0.3057], ["Cu", "2c", 0.5, 0, 0.6789], ["Te", "1a", 0, 0, 0.4965], ["Se", "1b", 0.5, 0.5, 0.8386], ["F", "2c", 0.5, 0, 0.1547]], "relaxed_in": "r²SCAN", "starting_structure": "a calculated one from the Open Quantum Materials Database"}, "values": {"largest_longitudinal_e_C_per_m2": null, "largest_longitudinal_d_pC_per_N": null, "largest_shear_d_pC_per_N": null, "size_of_hydrostatic_d_pC_per_N": null, "largest_longitudinal_g_mV_m_per_N": null, "largest_thickness_coupling_k2_percent": null, "largest_shear_thickness_coupling_k2_percent": null, "largest_clamped_film_e31f_C_per_m2": null, "largest_harvesting_figure_GPa": null, "e_C_per_m2": null, "d_pC_per_N": null}, "ground_state": {"method": "r²SCAN", "program": "dft", "energy_above_hull_meV_per_atom": 31, "magnetic_order": "none"}, "notes_on_the_results": {"notes": ["No reliable coefficients were found. With the atoms free, the lowest eigenvalue of the elastic constants, which counts a shear's constant twice, is −119.1 GPa, and still −38.5 GPa with the vibrations and strains stiffened by their likely error, so in this method the structure is mechanically unstable. The lowest eigenvalue belongs to the strain ε₄, with x along a and y in the plane of a and b. What the strained cells gave in r²SCAN follows. Those numbers are for a cell that is held in this shape, and don't count as results. Elastic constants, with the atoms free and no field: C₁₁ = 123, C₁₂ = 26.4, C₁₃ = 46.2, C₃₃ = 76.3, C₄₄ = −59.6 and C₆₆ = 20.0 GPa. Piezoelectric stress coefficients, with x along a and y in the plane of a and b: e₁₅ = 0.25, e₃₁ = −0.03 and e₃₃ = 0.05 C/m².", "The lowest vibration at Γ, at 19 cm⁻¹, is too near zero to tell whether the crystal would distort."]}, "run_times": {"this_property": ["r²SCAN DFPT Γ-point phonons, permittivity and Born charges with their ground state (8 atoms, 100 k-points, 324-point k-mesh for the density and further k-points of its own for the field's response): 37 s on 16 vCPUs (AMD EPYC).", "r²SCAN single point with Berry-phase polarisation, 5 runs (8 atoms, 256 k-points): 33 to 56 s each on 4 vCPUs (Intel Xeon), summing to 3.6 min.", "Together these used 24 vCPU-minutes."]}}